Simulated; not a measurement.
{"formula": "C6H4Cl2N2Ni", "space_group": "Pnma", "property": "altermagnetism and spin splitting", "method": {"name": "r²SCAN+rVV10", "program": "dft", "known_error": "Its classing of a given order agreed with a second analysis for all 137 antiferromagnets in our tests, and r²SCAN overstated the largest splitting by 40% in the one metal that we set against photoemission (Yang et al., arXiv:2405.12575)."}, "notes": ["These values belong to the calculated collinear order, which may well not be the real one, and another order would have others.", "The remaining notes are on the crystal's structure and ground state.", "Another structure of this formula may hold other molecules, as an isomer does, and then isn't a form of the same compound.", "Without a U, the gap in r²SCAN+rVV10 of a compound with moments on an open d shell can be several times too narrow.", "r²SCAN+rVV10 can choose the wrong magnetic order, or give one to a crystal that really has none."], "caution": "Some of these results are doubtful; see the notes after them.", "structure": {"cell": {"a": 15.461, "b": 3.511, "c": 14.072}, "sites": [["Ni", "4c", 0.0092, 0.25, 0.1108], ["C", "4c", 0.0753, 0.25, 0.3078], ["C", "4c", 0.1103, 0.25, 0.4772], ["C", "4c", 0.1371, 0.25, 0.3804], ["C", "4c", 0.183, 0.25, 0.1941], ["C", "4c", 0.225, 0.25, 0.3569], ["C", "4c", 0.2477, 0.25, 0.2618], ["N", "4c", 0.0899, 0.25, 0.5563], ["N", "4c", 0.0986, 0.25, 0.2165], ["H", "4c", 0.0067, 0.25, 0.3237], ["H", "4c", 0.1982, 0.25, 0.119], ["H", "4c", 0.2743, 0.25, 0.4117], ["H", "4c", 0.3147, 0.25, 0.24], ["Cl", "4c", 0.07, 0.25, 0.8188], ["Cl", "4c", 0.4127, 0.25, 0.5261]], "relaxed_in": "r²SCAN+rVV10", "starting_structure": "a measured one from the Crystallography Open Database"}, "values": {"is_altermagnet": true, "largest_spin_moment_within_a_sphere_μB": 1.57, "wave_type": "d", "mean_splitting_in_the_top_1_eV_of_filled_states_eV": 0.001, "mean_splitting_in_the_bottom_1_eV_of_empty_states_eV": 0.001, "largest_splitting_in_those_filled_states_eV": 0.015, "is_clearly_below_other_sorts_of_order": false, "best_other_order_less_best_altermagnet_meV_per_magnetic_atom": 0.1}, "ground_state": {"method": "r²SCAN+rVV10", "program": "dft", "energy_above_hull_meV_per_atom": 256, "magnetic_order": "antiferromagnetic", "kind_of_order_is_decided_in_this_method": false}, "notes_on_the_results": {"notes": ["In the calculated order, spins are parallel out to 7.02 Å, and opposed in all of the Ni–Ni pairs at 8.67 Å and in none at 9.32 Å. The real crystal's pattern can be another.", "It is an altermagnet, of d-wave type. No translation or inversion takes one spin's atoms to the other's, but a twofold screw rotation does. So the two spins' bands are split, with a sign that changes across two surfaces through Γ. Of the orders that were searched, the best that isn't an altermagnet lies within 0.5 meV per Ni of it, which is too close to rank. That compares the best order of each sort on the structure and k-points of the search's rougher runs, and so leaves out what each gains by relaxing. The two oppose about the same shares of the near pairs of spins, so a list of orders by those shares may show them as one. An order that alternates from cell to cell is no altermagnet. For each of the 7 distinct ways to double the cell, the one that is most like this order was also run, with no atom moved from this order's own relaxed structure. The lowest of those, which alternates across the (001) planes, lies within 0.5 meV per Ni of it, which is too close to rank. The energy that is given for the best other order counts the lowest of the doubled cells too.", "The splittings leave out spin–orbit coupling, and are between each band and the same band of the other spin at its k-point. A mean splitting is over a mesh of 251 k-points that is skewed to keep off the planes where symmetry allows no splitting. The largest splitting found in the top 1 eV of the filled states is 0.015 eV, between −0.56 and −0.54 eV from the valence top, at a point near k = (0.25, 0.2, 0.25). Bands are paired in order of energy, which understates a splitting where they cross. Here k is in the reciprocal axes of the conventional cell.", "The remaining notes are on the crystal's structure and ground state.", "Another structure of this formula, in space group Amm2, lies 7 meV per atom below the crystal.", "The magnetic order is undecided, since the lowest states are too close to rank with confidence."]}, "run_times": {"this_property": ["r²SCAN+rVV10 single point with band energies (60 atoms, 56 k-points, bands at 125 k-points, spin-polarised): 2.3 min on 16 vCPUs (AMD EPYC).", "r²SCAN+rVV10 single point, 8 runs (spin-polarised): from 39 s (60 atoms, 48 k-points) to 70 s (120 atoms, 24 k-points) on 16 vCPUs (AMD EPYC), summing to 7.4 min.", "Together these used 2.6 vCPU-hours."]}}